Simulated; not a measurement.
{"material": "amorphous SiO₂/largely crystalline HfO₂ with an oxide layer of 75% Ca and 25% Ti", "family": "dipole layers between amorphous silica and largely crystalline hafnia", "design": {"dopant": "Ti", "codopant": "Ca", "share": 75}, "added_cations_1e14_per_cm2": {"Ca": 5.44, "Ti": 1.81}, "method": "Learned potentials made this structure. NEP89 quenched the two films, and PET-MAD relaxed them, and then, with every mass set to 25 u, melted the middle of the stack at 5000 K, held it at 3200 K for 4.5 ps, cooled it to 1400 K in 9 ps and then to 100 K, and relaxed it. r²SCAN at 500 eV (PAW, Γ point, dipole correction) then relaxed it for up to 12 steps, towards 0.12 eV/Å. Atoms tagged 0 stayed where the potentials put them, and those tagged 2 moved as one body. The undoped stacks' and crystalline oxides' values were calculated beforehand in the DFT code, with the same PAW files. A threshold shift is the vacuum step of a blank, which is the same stack with a layer of HfO₂, less this stack's.", "check_against_measurements": "This method missed its check: for six elements, differences between mean shifts were 0.32 V off, where 0.25 was allowed and predicting no change gives 0.44. That supports a large change's direction, and not its size. The other quantities are unchecked. No measured shift was compared for Ca. Measured with Ti alone, in other stacks: about +0.25 V for 1 nm of its oxide (Maeng et al., Applied Physics Letters 96, 082905, 2010).", "limits": "There is no silicon channel, gate metal or fixed charge, and the layer was put at the interface by hand. The potentials have no explicit long-range electrostatics. PET-MAD's energies favour large dipoles more than r²SCAN's do, so it probably exaggerates differences between layers. The slab's free faces can set its gap. The melt's height is fixed by an assumed volume for each oxide, which the added thickness mostly repeats.", "note": "This is one small glass. Its step scatters from glass to glass by 0.6 to 1.2 V, depending on the layer, so only the mean of many is a prediction. A state's shares are as the DFT code divides it among the atoms, and another division would give other shares.", "zero_of_the_shifts": "The blank only adds HfO₂ to HfO₂, which should shift nothing, yet its vacuum step lies 0.26 ± 0.05 V from that of the stack with no layer, for an unknown cause. So the zero of these shifts is unsure by about that much, and those from the blank were mostly more negative than the measured ones.", "threshold_shift_of_all_cells_V": {"mean": -0.563, "standard_error": 0.072, "cells": 128, "mean_from_the_stack_with_no_layer": -0.298}, "r2SCAN": {"vacuum_step_hafnia_less_silica_eV": -0.531, "slab_gap_eV": 3.579, "highest_filled_state_shares": {"Si": 0.01, "O": 0.95, "Hf": 0.04, "Ca": 0.0, "Ti": 0.0}, "lowest_empty_state_shares": {"Si": 0.0, "O": 0.21, "Hf": 0.01, "Ca": 0.02, "Ti": 0.76}, "threshold_shift_V": -0.942, "largest_force_left_eV_per_angstrom": 0.103, "dopants": {"Ca": {"effective_coordination_number": 4.72, "oxygen_bond_angstrom": 2.364, "share_of_its_oxygens_on_Si": 0.6, "share_of_its_oxygens_on_Hf": 0.48}, "Ti": {"effective_coordination_number": 4.05, "oxygen_bond_angstrom": 1.852, "share_of_its_oxygens_on_Si": 0.29, "share_of_its_oxygens_on_Hf": 0.43}}, "Si_O_Si_bridges": 40, "oxygens_on_one_Si": 16, "O_O_bonds": 0}, "structure_from_the_learned_potentials": {"cell_angstrom": [10.5, 10.5, 29.0], "elements": "Si Si O O O O O Si O O Si O O O Si O O O Si O O Si Si O O O O Si O O O O Si O Si O Si O Si O O O O O Si O Si Si Si O O Si Si O O O O O O Si O O O O O Si O Si Si O Si O O O O Hf O Hf Hf Hf O O O O O O Hf Hf Hf O O O Hf Hf Hf O O O O O Hf O O O O Hf Hf O O Hf O Hf O O O Hf Hf O O O Hf Hf O O Hf O Hf Hf O Hf O Hf O O O O O O O O O O O O O Ca O Ca Ca O Ca Ti O O O Ca O Ti O O Ca O", "tags": "000111010100000011001001000110110001111011011111100000000101101100010110222122122112112112122112112122221111222212121212121111222122111111112222111111111111111111", "positions_angstrom": [[7.484, 8.54, 6.32], [7.099, 0.85, 6.309], [1.597, 6.34, 5.978], [2.962, 10.298, 12.782], [3.96, 2.918, 19.302], [8.373, 0.424, 11.675], [4.735, 9.194, 8.987], [2.375, 10.345, 11.303], [6.748, 2.186, 5.443], [10.118, 2.145, 11.322], [2.865, 2.581, 6.446], [6.34, 3.605, 7.553], [8.898, 7.745, 6.367], [1.711, 3.65, 6.009], [1.023, 4.974, 6.62], [5.766, 0.5, 7.209], [2.161, 2.323, 16.024], [5.179, 4.371, 12.32], [5.43, 6.338, 6.084], [4.28, 2.982, 5.805], [6.483, 2.34, 11.311], [6.027, 9.98, 8.459], [9.657, 0.68, 8.139], [7.89, 8.714, 15.151], [5.428, 6.012, 7.699], [2.886, 7.628, 7.935], [1.308, 4.886, 8.222], [3.108, 3.13, 15.005], [9.282, 6.58, 13.98], [9.919, 5.189, 6.428], [6.752, 0.378, 9.565], [8.251, 5.871, 16.245], [6.574, 5.019, 8.336], [10.076, 2.051, 8.934], [5.82, 3.424, 6.012], [1.679, 3.244, 10.211], [6.89, 0.771, 11.104], [0.491, 5.922, 15.81], [8.946, 8.207, 13.988], [6.456, 7.503, 5.654], [4.321, 3.256, 10.163], [9.957, 4.575, 9.912], [7.07, 8.876, 7.869], [2.564, 8.972, 10.397], [5.662, 3.751, 10.953], [6.479, 4.709, 9.918], [9.506, 5.547, 15.249], [9.222, 2.698, 15.848], [9.824, 0.559, 10.969], [3.097, 2.569, 8.045], [2.08, 8.963, 5.849], [1.762, 10.338, 6.679], [2.645, 7.499, 6.33], [8.332, 1.097, 7.329], [2.472, 10.2, 8.123], [7.482, 9.965, 5.509], [10.321, 6.966, 8.379], [2.985, 1.067, 10.422], [4.007, 6.961, 5.641], [0.517, 5.773, 9.367], [9.694, 3.32, 17.299], [2.395, 1.121, 5.925], [9.617, 10.289, 9.51], [1.279, 6.317, 10.637], [0.201, 0.15, 7.009], [9.241, 6.435, 7.257], [7.943, 5.784, 7.949], [0.064, 3.088, 10.071], [3.154, 8.936, 8.857], [9.842, 1.27, 15.474], [3.005, 2.519, 9.65], [5.884, 4.93, 5.356], [5.511, 4.178, 21.627], [5.513, 7.679, 21.621], [8.038, 0.685, 21.821], [0.671, 7.708, 19.358], [8.036, 7.683, 21.818], [4.254, 0.679, 23.204], [5.464, 0.537, 19.444], [9.504, 4.181, 23.216], [2.784, 7.676, 21.811], [6.707, 0.692, 17.87], [4.358, 6.064, 19.034], [0.264, 0.692, 21.623], [6.787, 5.968, 20.039], [8.778, 4.134, 19.418], [4.256, 4.177, 23.21], [7.907, 2.601, 18.331], [3.114, 9.574, 17.303], [5.544, 2.431, 23.584], [1.16, 2.433, 19.701], [0.26, 4.179, 21.633], [9.504, 7.682, 23.205], [7.979, 5.797, 18.291], [0.275, 4.376, 19.337], [3.105, 2.425, 23.639], [4.309, 9.238, 18.964], [1.642, 0.457, 17.942], [0.296, 9.434, 23.567], [9.135, 1.126, 18.775], [1.673, 9.43, 22.1], [0.262, 7.678, 21.623], [2.788, 0.682, 21.814], [3.106, 9.427, 23.625], [9.918, 6.242, 18.587], [0.297, 0.385, 19.466], [5.258, 4.369, 19.529], [2.275, 9.451, 15.431], [8.355, 5.937, 23.638], [9.508, 0.683, 23.208], [5.515, 0.689, 21.625], [1.668, 2.429, 22.113], [3.147, 4.734, 15.28], [5.544, 9.43, 23.572], [1.856, 4.37, 17.892], [6.92, 5.931, 22.11], [2.506, 2.351, 18.045], [8.036, 4.182, 21.83], [2.726, 2.888, 13.453], [3.106, 5.932, 23.636], [5.53, 7.68, 19.472], [6.923, 9.434, 22.108], [3.772, 7.246, 15.965], [1.422, 5.881, 20.067], [5.678, 1.03, 16.126], [6.574, 2.354, 19.948], [4.253, 7.676, 23.2], [1.668, 5.926, 22.112], [8.357, 9.432, 23.636], [2.23, 5.962, 16.683], [0.295, 5.934, 23.584], [6.92, 2.433, 22.115], [4.124, 1.01, 17.707], [1.986, 7.737, 17.821], [6.801, 7.46, 17.937], [6.608, 9.477, 20.03], [4.606, 2.448, 15.187], [6.553, 4.277, 17.984], [1.588, 9.393, 20.085], [7.978, 8.441, 12.681], [8.356, 2.432, 23.644], [5.544, 5.93, 23.576], [0.296, 2.429, 23.587], [2.785, 4.178, 21.827], [4.783, 9.713, 16.068], [8.748, 10.084, 16.969], [7.627, 2.333, 16.237], [4.63, 1.637, 12.988], [6.198, 7.218, 15.796], [9.424, 3.964, 14.801], [1.054, 0.484, 14.326], [3.478, 8.362, 14.52], [10.316, 9.005, 13.877], [2.619, 7.258, 13.416], [9.948, 9.156, 18.664], [3.129, 5.109, 12.755], [6.415, 0.493, 14.351], [6.58, 9.404, 13.423], [5.851, 10.36, 11.928], [5.299, 8.242, 13.847], [0.872, 7.839, 12.176], [0.696, 10.342, 11.552]]}, "structure_after_r2SCAN": {"cell_angstrom": [10.5, 10.5, 29.0], "elements": "Si Si O O O O O Si O O Si O O O Si O O O Si O O Si Si O O O O Si O O O O Si O Si O Si O Si O O O O O Si O Si Si Si O O Si Si O O O O O O Si O O O O O Si O Si Si O Si O O O O Hf O Hf Hf Hf O O O O O O Hf Hf Hf O O O Hf Hf Hf O O O O O Hf O O O O Hf Hf O O Hf O Hf O O O Hf Hf O O O Hf Hf O O Hf O Hf Hf O Hf O Hf O O O O O O O O O O O O O Ca O Ca Ca O Ca Ti O O O Ca O Ti O O Ca O", "tags": "000111010100000011001001000110110001111011011111100000000101101100010110222122122112112112122112112122221111222212121212121111222122111111112222111111111111111111", "positions_angstrom": [[7.484, 8.54, 6.32], [7.099, 0.85, 6.309], [1.597, 6.34, 5.978], [2.868, 10.254, 12.79], [3.604, 2.738, 19.248], [8.323, 0.392, 11.679], [4.735, 9.194, 8.987], [2.32, 10.335, 11.304], [6.748, 2.186, 5.443], [10.056, 2.145, 11.322], [2.865, 2.581, 6.446], [6.34, 3.605, 7.553], [8.898, 7.745, 6.367], [1.711, 3.65, 6.009], [1.023, 4.974, 6.62], [5.766, 0.5, 7.209], [1.873, 2.13, 15.956], [5.05, 4.306, 12.309], [5.43, 6.338, 6.084], [4.28, 2.982, 5.805], [6.459, 2.328, 11.32], [6.027, 9.98, 8.459], [9.657, 0.68, 8.139], [7.643, 8.612, 15.075], [5.428, 6.012, 7.699], [2.886, 7.628, 7.935], [1.308, 4.886, 8.222], [2.848, 2.972, 14.984], [8.953, 6.442, 13.976], [9.919, 5.189, 6.428], [6.739, 0.382, 9.564], [7.923, 5.736, 16.251], [6.574, 5.019, 8.336], [10.076, 2.051, 8.934], [5.82, 3.424, 6.012], [1.662, 3.229, 10.22], [6.835, 0.749, 11.117], [0.149, 5.736, 15.802], [8.687, 8.07, 13.907], [6.456, 7.503, 5.654], [4.322, 3.217, 10.122], [9.947, 4.569, 9.908], [7.07, 8.876, 7.869], [2.532, 8.971, 10.382], [5.626, 3.731, 10.957], [6.448, 4.704, 9.92], [9.155, 5.398, 15.234], [8.868, 2.542, 15.804], [9.764, 0.558, 10.967], [3.097, 2.569, 8.045], [2.08, 8.963, 5.849], [1.762, 10.338, 6.679], [2.645, 7.499, 6.33], [8.332, 1.097, 7.329], [2.472, 10.2, 8.123], [7.482, 9.965, 5.509], [10.321, 6.966, 8.379], [2.952, 1.056, 10.433], [4.007, 6.961, 5.641], [0.508, 5.762, 9.364], [9.311, 3.171, 17.257], [2.395, 1.121, 5.925], [9.576, 10.286, 9.5], [1.272, 6.296, 10.631], [0.201, 0.15, 7.009], [9.241, 6.435, 7.257], [7.943, 5.784, 7.949], [0.046, 3.081, 10.084], [3.154, 8.936, 8.857], [9.535, 1.141, 15.403], [2.988, 2.502, 9.65], [5.884, 4.93, 5.356], [5.154, 3.956, 21.634], [5.156, 7.456, 21.628], [7.681, 0.463, 21.829], [0.324, 7.498, 19.368], [7.678, 7.461, 21.826], [3.897, 0.456, 23.212], [5.142, 0.298, 19.448], [9.147, 3.958, 23.224], [2.427, 7.453, 21.819], [6.386, 0.47, 17.876], [4.025, 5.84, 19.038], [-0.093, 0.469, 21.63], [6.449, 5.744, 20.043], [8.445, 3.905, 19.422], [3.899, 3.954, 23.217], [7.573, 2.39, 18.325], [2.784, 9.356, 17.325], [5.187, 2.208, 23.592], [0.829, 2.22, 19.684], [-0.097, 3.956, 21.641], [9.147, 7.459, 23.212], [7.636, 5.579, 18.29], [-0.065, 4.173, 19.352], [2.748, 2.202, 23.646], [3.974, 9.013, 18.972], [1.305, 0.249, 17.927], [-0.061, 9.211, 23.575], [8.842, 0.936, 18.723], [1.316, 9.207, 22.107], [-0.095, 7.455, 21.63], [2.431, 0.459, 21.821], [2.748, 9.204, 23.633], [9.562, 6.036, 18.621], [-0.03, 0.178, 19.471], [4.928, 4.147, 19.531], [2.017, 9.312, 15.419], [7.998, 5.714, 23.645], [9.151, 0.46, 23.215], [5.158, 0.466, 21.632], [1.311, 2.206, 22.12], [2.846, 4.57, 15.292], [5.187, 9.207, 23.579], [1.492, 4.164, 17.862], [6.563, 5.709, 22.117], [2.157, 2.151, 18.011], [7.679, 3.96, 21.838], [2.559, 2.79, 13.405], [2.749, 5.709, 23.643], [5.186, 7.451, 19.488], [6.566, 9.211, 22.116], [3.464, 7.061, 15.971], [1.086, 5.672, 20.068], [5.347, 0.818, 16.152], [6.23, 2.129, 19.944], [3.896, 7.454, 23.207], [1.311, 5.704, 22.12], [8.0, 9.21, 23.644], [1.889, 5.763, 16.68], [-0.062, 5.711, 23.591], [6.563, 2.21, 22.122], [3.789, 0.788, 17.701], [1.63, 7.534, 17.805], [6.47, 7.255, 17.966], [6.266, 9.254, 20.038], [4.336, 2.295, 15.218], [6.221, 4.056, 17.978], [1.249, 9.177, 20.084], [7.716, 8.339, 12.613], [7.999, 2.209, 23.651], [5.187, 5.708, 23.584], [-0.061, 2.206, 23.594], [2.428, 3.955, 21.834], [4.516, 9.459, 16.118], [8.467, 9.932, 16.951], [7.296, 2.104, 16.224], [4.521, 1.61, 12.982], [5.928, 7.164, 15.83], [9.03, 3.824, 14.764], [0.81, 0.367, 14.349], [3.244, 8.206, 14.557], [10.07, 8.856, 13.772], [2.399, 7.14, 13.405], [9.619, 8.957, 18.663], [2.951, 5.002, 12.74], [6.076, 0.323, 14.365], [6.316, 9.278, 13.389], [5.75, 10.351, 11.888], [5.045, 8.104, 13.814], [0.772, 7.841, 12.113], [0.638, 10.333, 11.529]]}, "run_times": ["melt and quench of 2 cells with the learned potential PET-MAD, 64 runs (162 atoms): 3,599 to 6,695 s each on 4 vCPUs (AMD EPYC, Intel Xeon).", "r²SCAN relaxation, 128 runs (162 atoms): 122 to 796 s each on 16 vCPUs (AMD EPYC, Intel Xeon).", "HSE06 single point, 4 runs (162 atoms): 448 to 781 s each on 16 vCPUs (AMD EPYC, Intel Xeon)."]}